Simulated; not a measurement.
{"material": "amorphous Zr₆₇Cu₃₃", "nominal_atomic_percent": {"Cu": 33.0, "Zr": 67.0}, "how_its_cells_were_made": "The learned potential PET-MAD-S 1.6 cooled 6 melts of about 100 atoms (starting temperature 1700 to 1900 K) at 14 to 15 K/ps, with its pressure corrected to DFT's, to 45% of their starting temperature, and then to 300 K in a few ps. VASP, in r²SCAN at one k-point, without spin, then relaxed each glass's atoms and volume at 0 K. So fast a quench leaves more disorder than a real glass has, and the composition may really crystallise or unmix.", "cell": "Number 3 of 6. One cell's values scatter about the glass's.", "atoms_in_the_cell": {"Cu": 32, "Zr": 65}, "structure": {"method": "A learned potential's quench, relaxed in r²SCAN by VASP.", "cubic_cell_side_angstrom": 12.341, "positions_angstrom": {"Cu": [[5.54, 7.05, 5.68], [10.47, 11.72, 8.74], [6.45, 6.72, 9.53], [8.58, 5.45, 9.32], [12.23, 11.37, 4.36], [9.89, 9.75, 2.87], [9.32, 2.16, 4.94], [8.48, 7.79, 2.08], [9.26, 3.16, 1.95], [8.64, 10.53, 9.68], [8.99, 7.99, 8.87], [3.68, 0.39, 9.14], [11.35, 5.84, 12.07], [7.01, 8.21, 7.42], [11.48, 11.02, 6.67], [3.74, 10.25, 8.25], [7.25, 3.05, 5.95], [11.22, 11.76, 11.16], [4.97, 4.79, 8.85], [2.45, 11.6, 1.2], [11.2, 1.79, 0.24], [10.4, 7.02, 3.46], [1.4, 2.54, 5.48], [11.36, 3.79, 4.99], [11.57, 8.9, 7.86], [9.68, 5.7, 1.51], [4.13, 0.73, 0.04], [5.84, 0.72, 10.35], [1.2, 0.08, 6.23], [5.93, 7.71, 3.28], [0.96, 6.89, 11.32], [3.58, 10.53, 4.04]], "Zr": [[7.05, 2.28, 3.42], [1.7, 1.96, 1.28], [11.08, 8.09, 1.08], [1.84, 9.83, 6.22], [11.34, 8.91, 5.03], [3.98, 2.72, 10.62], [0.88, 11.37, 8.91], [8.11, 7.96, 4.78], [0.19, 4.21, 7.41], [3.74, 10.77, 10.92], [1.13, 9.78, 12.08], [8.76, 0.57, 10.86], [8.54, 1.01, 7.52], [7.1, 5.5, 7.1], [6.22, 11.49, 8.25], [6.39, 8.06, 0.5], [3.16, 7.48, 4.46], [10.96, 9.14, 10.4], [11.17, 1.95, 9.44], [1.21, 9.48, 2.89], [3.23, 4.85, 6.44], [5.44, 9.65, 5.68], [9.45, 3.81, 11.65], [8.73, 6.99, 11.45], [11.71, 11.58, 1.53], [1.36, 6.83, 1.75], [1.1, 7.04, 7.21], [6.78, 2.27, 0.18], [1.89, 2.09, 8.21], [4.19, 2.3, 4.72], [8.94, 10.04, 0.1], [9.62, 3.78, 7.42], [8.87, 10.15, 6.93], [6.45, 11.36, 0.1], [3.78, 12.27, 6.42], [1.74, 8.61, 9.46], [4.13, 9.51, 1.67], [6.44, 9.22, 10.0], [11.81, 4.31, 1.81], [7.2, 5.19, 1.83], [0.39, 3.66, 10.91], [3.8, 7.54, 11.24], [11.38, 1.34, 6.53], [5.28, 2.3, 7.56], [2.4, 5.34, 9.33], [5.51, 4.88, 4.3], [8.85, 0.49, 1.65], [11.56, 1.79, 3.28], [11.27, 6.09, 9.45], [1.33, 0.69, 11.17], [0.32, 6.09, 4.57], [9.03, 4.85, 4.32], [4.62, 3.21, 1.76], [7.17, 10.27, 2.9], [2.49, 4.68, 0.09], [6.73, 12.32, 5.41], [2.15, 4.2, 3.43], [9.69, 11.88, 4.42], [5.84, 5.12, 11.51], [10.1, 6.71, 6.64], [4.94, 0.13, 2.6], [4.22, 7.6, 7.9], [1.98, 0.36, 3.72], [7.21, 3.02, 9.59], [4.29, 6.32, 1.69]]}}, "density": {"method": "The volume that VASP's r²SCAN gave after the learned potential's quench.", "known_error": "Against 31 measured amorphous metals it was 3% high on average, and its root-mean-square error in a change was 9%.", "g_per_cm3": 7.03}, "resistivity": {"method": "Calculated by the Kubo–Greenwood formula, in r²SCAN without spin, by our plane-wave PAW DFT code, at 500 eV on a shifted 3×3×3 mesh. The formula's delta function is broadened to a half-width of 0.1 eV at 1/e of its height. The conductivity is averaged over the axes. The structure is VASP's relaxed one, with no thermal motion, so the temperature enters only by the Fermi function. Spin–orbit coupling, localisation beyond the cell, and a real sample's impurities, voids and surfaces are left out.", "known_error": "It narrowly missed our bar on 93 measured amorphous metals with under 40% of Mn, Fe and Co. It was about 10% low on average, and the root-mean-square error of the logarithm was 26% (32% among films), against 53% for one constant. By a split made afterwards, the 71 that are based on transition metals give 21% against 28%, with 83% of clearly different pairs in the right order, where our bar is 85%. All ten that measure over 300 µΩ cm came out at 0.4 to 0.7 of that. Only one of the 93 held nitrogen, and none was a boride or phosphide of an early transition metal.", "at_300_k_microohm_cm": 154.0, "at_other_broadenings_microohm_cm": {"0.05 eV": 157.0, "0.2 eV": 150.0, "0.4 eV": 147.0}, "notes_on_the_results": {"cautions": ["Among the checked alloys that were calculated at 100 to 200 µΩ cm, one constant did as well as this method (22%), so a small difference from another such alloy may not be real."]}}, "density_of_states": {"method": "Our sums over the same levels, in r²SCAN without spin, by our plane-wave PAW DFT code, each broadened by exp(−x²/s²) with s = 0.15 eV, and counting both spins.", "known_error": "It wasn't checked against measurements. A measured Sommerfeld coefficient is larger than the bare one, by the electrons' coupling to vibrations and spins.", "at_the_fermi_level_per_ev_and_atom": 0.98}, "run_times": ["r²SCAN ground state and Kubo–Greenwood sums in our DFT code (97 atoms): 349 s on 16 vCPUs (AMD EPYC)."]}